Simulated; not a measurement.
{"formula": "YAgMgF6", "space_group": "P4_2nm", "property": "piezoelectric response", "method": {"name": "r²SCAN, from the Berry phases and stresses of strained cells, the Born charges and the vibrations at Γ, at 0 K", "program": "dft", "known_error": "In our tests of r²SCAN on three crystals like wurtzite, d₃₃ was 2 to 20% from the measured one, and a soft crystal's coefficients, or those whose electrons' and atoms' parts largely cancel, can be much further off."}, "notes": ["The coefficients are the independent ones of one domain, in Voigt's notation, with x along a and y in the plane of a and b. e is for a held strain, and d for a free crystal. Both change sign in the inverted crystal.", "The remaining notes are on the crystal's structure and ground state.", "r²SCAN puts Cu's and Ag's filled d levels too high, so such a compound's gap is typically 1 to 2 eV too narrow, and can close."], "caution": "Some of these results are doubtful; see the notes after them.", "values": {"largest_longitudinal_e_C_per_m2": 0.13, "largest_longitudinal_d_pC_per_N": 2.1, "largest_shear_d_pC_per_N": 3.3, "size_of_hydrostatic_d_pC_per_N": 0.2, "largest_longitudinal_g_mV_m_per_N": 40.0, "largest_thickness_coupling_k2_percent": 0.2, "largest_shear_thickness_coupling_k2_percent": 0.5, "largest_clamped_film_e31f_C_per_m2": 0.13, "largest_harvesting_figure_GPa": 0.3, "e_C_per_m2": {"e15": -0.04, "e31": -0.06, "e33": 0.13}, "d_pC_per_N": {"d15": -3.2, "d31": -1.2, "d33": 2.1}, "elastic_constants_GPa": {"C11": 92.1, "C12": 73.4, "C13": 62.3, "C33": 129, "C44": 11.4, "C66": 62.1}}, "structure": {"cell": {"a": 5.111, "c": 10.054}, "sites": [["Ag", "2a", 0, 0, 0], ["Y", "2a", 0, 0, 0.3283], ["Mg", "2a", 0, 0, 0.6669], ["F", "4c", 0.1736, 0.1736, 0.5092], ["F", "4c", 0.2011, 0.2011, 0.8031], ["F", "4c", 0.2267, 0.2267, 0.1856]], "relaxed_in": "r²SCAN", "starting_structure": "a calculated one from the Alexandria database"}, "ground_state": {"method": "r²SCAN", "program": "dft", "energy_above_hull_meV_per_atom": 92, "magnetic_order": "none"}, "notes_on_the_results": {"notes": ["The longitudinal e is largest in size along c, at +0.13 C/m². Of that, +0.01 comes from the electrons with the atoms held, and +0.12 from the atoms' shifts, to which the vibration at 237 cm⁻¹ (68% F and 28% Y, by kinetic energy) gives +0.22.", "A plate's most nearly longitudinal thickness vibration has a coupling k² of up to 0.2%, with the plate's normal along c. Along it, the static permittivity with the cell held is 6.0, and the stiffness against stretching is 129 GPa. A shear thickness vibration's k² is up to 0.5%, with the normal along (x, y, z) = (0.52, 0.00, 0.86). Its motion is along (x, y, z) = (0.92, 0.00, −0.38), with an e of 0.07 C/m² in size and a stiffness at zero field of 19.3 GPa. The static permittivity along that normal is 6.3.", "In a film that its substrate holds in the plane, the transverse coefficient e₃₁,f, which is the charge on its faces for a stretch in the plane, is up to 0.13 C/m² in size, with the film's normal along (x, y, z) = (0.17, 0.17, 0.97). With that normal, e₃₁,f is −0.13 C/m² for a stretch along (x, y, z) = (0.71, −0.71, 0.00), against −0.06 for one across that. Of the −0.13, +0.01 comes from the electrons with the atoms held, and −0.14 from the atoms' shifts, to which the vibration at 237 cm⁻¹ (68% F and 28% Y, by kinetic energy) gives −0.23. The harvesting figure e₃₁,f²/ε is up to 0.30 GPa, with the normal along (x, y, z) = (0.16, 0.16, 0.97), where the film's relative permittivity is 6.1.", "In size, the largest longitudinal d is 2.1 pC/N, along c. The largest voltage coefficient g of a plate with electrodes on its faces, which is d over the free crystal's permittivity, both along its normal, is 40.0 mV m/N, along c. The largest shear coefficient of any cut is 3.3 pC/N in size, with the field along any direction 30° from c, and the shear in a plane that contains the field. The hydrostatic coefficient, which is the polarisation that an equal pressure on all sides gives, is 0.2 pC/N in size. For a field along the polar axis, in whichever sense gives the larger result, the least of the three principal strain coefficients is −1.2 pC/N.", "The lowest vibration at Γ, at 28 cm⁻¹, is too near zero to tell whether the crystal would distort."]}, "run_times": {"this_property": ["r²SCAN DFPT Γ-point phonons, permittivity and Born charges with their ground state (18 atoms, 75 k-points, further k-points of its own for the field's response): 54 s on 16 vCPUs (AMD EPYC).", "r²SCAN single point with Berry-phase polarisation, 5 runs (18 atoms, 75 k-points): 22 to 38 s each on 4 vCPUs (Intel Xeon), summing to 2.6 min.", "Together these used 25 vCPU-minutes."]}}